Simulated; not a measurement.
{"formula": "SrLaRh2Al4", "space_group": "Amm2", "property": "relaxed structure and formation energy", "method": {"name": "r²SCAN", "program": "dft", "known_error": "On alloys and other crystals with few anions or none in our tests, it missed measured formation enthalpies by 0.05 eV per atom and volumes by 1.5% on average. Its competing phases and elements may have used any of our builds. Put on one zero, their energies agreed within 0.13 meV per atom in nine of ten, but about one magnetic run in fifty ended in another state."}, "notes": ["A learned potential took the relaxation's first steps, and DFT finished it. No distortion of lower symmetry was looked for, except any that an order of spins or orbitals brings, so the crystal may be unstable against one.", "The hull is built from a list of measured and predicted phases of these elements, in the same method. Most of those were relaxed by a learned potential and then loosely by DFT, which in a few left the potential's cell as it was.", "In our tests the cohesive energies of 22 transition metals missed by 0.4 eV per atom on average, and a compound carries its elements' errors in proportion.", "The states at the Fermi level are averaged over about 0.1 eV.", "A label such as Rh1 counts that element's sites, in the structure's order.", "Our list of phases has no other structure of this formula, so none was compared."], "structure": {"cell": {"a": 7.329, "b": 4.234, "c": 10.918}, "sites": [["Sr", "2a", 0, 0, 0], ["La", "2b", 0.5, 0, 0.0992], ["Rh", "2a", 0, 0, 0.2679], ["Rh", "2b", 0.5, 0, 0.8396], ["Al", "4c", 0.1898, 0, 0.7281], ["Al", "4c", 0.3089, 0, 0.3726]], "relaxed_in": "r²SCAN", "before_relaxation": {"source": "a calculated one from the Open Quantum Materials Database", "space_group": "Amm2", "cell": {"a": 7.379, "b": 4.248, "c": 10.823}, "sites": [["Sr", "2a", 0, 0, 0], ["La", "2b", 0.5, 0, 0.105], ["Rh", "2a", 0, 0, 0.2707], ["Rh", "2b", 0.5, 0, 0.841], ["Al", "4c", 0.191, 0, 0.7257], ["Al", "4c", 0.3078, 0, 0.3803]]}}, "values": {"formation_energy_eV_per_atom": -0.753, "energy_above_hull_meV_per_atom": 40, "cohesive_energy_eV_per_atom": 4.62, "band_gap_eV": 0.0, "states_at_fermi_level_per_eV_per_atom": 0.46, "unenhanced_sommerfeld_coefficient_mJ_per_K2_per_mol_of_atoms": 1.08, "density_g_per_cm3": 5.3, "volume_Å3_per_atom": 21.17, "magnetic_order": "none", "dimensions_of_bonding": 3, "is_polar": true, "nearest_neighbours_Å": {"Rh–Al": 2.54, "La–Rh": 2.83, "Sr–Rh": 2.92}, "neighbours": {"Sr": "3 Rh (1 at 2.92 and 2 at 3.30 Å) and 10 Al (2 at 3.28, 4 at 3.40 and 4 at 3.55 Å)", "La": "3 Rh (1 at 2.83 and 2 at 3.37 Å) and 10 Al (2 at 3.30, 4 at 3.41 and 4 at 3.54 Å)", "Rh1": "6 Al (2 at 2.54 and 4 at 2.57 Å) and 3 Sr (1 at 2.92 and 2 at 3.30 Å)", "Rh2": "6 Al (4 at 2.56 and 2 at 2.58 Å) and 3 La (1 at 2.83 and 2 at 3.37 Å)", "Al1": "3 Rh (2 at 2.57 and 1 at 2.58 Å), 3 Al at 2.78 Å, 3 Sr (1 at 3.28 and 2 at 3.55 Å) and 2 La at 3.41 Å", "Al2": "3 Rh (1 at 2.54 and 2 at 2.56 Å), 3 Al (2 at 2.78 and 1 at 2.80 Å), 3 La (1 at 3.30 and 2 at 3.54 Å) and 2 Sr at 3.40 Å"}, "shortest_distances_of_other_pairs_Å": {"Sr–La": 3.82}, "lowest_mixture_of_other_formulas": [{"formula": "La2Rh3Al9", "space_group": "Cmcm", "share_of_atoms": 0.438, "formation_energy_eV_per_atom": -0.833, "structure_is_from": "the Materials Project"}, {"formula": "LaRhAl2", "space_group": "Cmcm", "share_of_atoms": 0.25, "formation_energy_eV_per_atom": -0.837, "structure_is_by_analogy": true}, {"formula": "RhAl", "space_group": "Pm-3m", "share_of_atoms": 0.188, "formation_energy_eV_per_atom": -1.167, "structure_is_from": "the Materials Project"}, {"formula": "Sr", "share_of_atoms": 0.125}], "energy_above_that_mixture_meV_per_atom": 40}, "notes_on_the_results": {"notes": ["The formation energy is relative to fcc Sr (ferromagnetic in r²SCAN, unlike the real metal; the moments lower that metal by about 8 meV per Sr atom), double hcp La, fcc Rh and fcc Al.", "No lower state came from starting with parallel or opposed spins."]}, "run_times": {"relaxation_and_ground_state": ["The learned potential PET-MAD, first guess at the structure, which DFT may not use (8 atoms): 12 s on 4 vCPUs (AMD EPYC).", "r²SCAN single point, 8 runs (8 atoms): from 12 s (240 k-points, light settings) to 28 s (540 k-points) on 4 vCPUs (AMD EPYC), summing to 2.8 min.", "r²SCAN single point, 4 runs (16 atoms, spin-polarised, light settings): from 7 s (120 k-points) to 15 s (150 k-points) on 16 vCPUs (AMD EPYC), summing to 47 s.", "r²SCAN relaxation (8 atoms, 240 k-points, 7 steps): 13 s on 16 vCPUs (AMD EPYC).", "r²SCAN single point with band energies (8 atoms, 300 k-points, bands at 244 k-points): 10 s on 16 vCPUs (AMD EPYC).", "Together these used 31 vCPU-minutes."]}}